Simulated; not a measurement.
{"formula": "Co3InB", "space_group": "Pm-3m", "property": "altermagnetism and spin splitting", "method": {"name": "r²SCAN", "program": "our DFT code", "known_error": "Its classing of a given order agreed with a second analysis for all 137 antiferromagnets in our tests, so it is as sure as the calculated order and structure."}, "notes": ["The remaining notes are on the crystal's structure and ground state.", "r²SCAN puts the magnetic metals Cr, Fe and Co too low in energy beside many of their compounds, so one that has been made can seem unstable, most of all where that element is among its competing phases.", "r²SCAN can give a metal moments that are too large, or that the real one lacks, and can choose the wrong order."], "caution": "The crystal's structure or ground state is in some doubt; see the notes after the results.", "values": {"is_altermagnet": false, "largest_spin_moment_within_a_sphere_μB": 1.18}, "structure": {"cell": {"a": 3.864}, "sites": [["Co", "3c", 0, 0.5, 0.5], ["In", "1a", 0, 0, 0], ["B", "1b", 0.5, 0.5, 0.5]], "relaxed_in": "r²SCAN", "starting_structure": "a calculated one from the Alexandria database"}, "ground_state": {"method": "r²SCAN", "program": "our DFT code", "energy_above_hull_meV_per_atom": 149, "magnetic_order": "antiferromagnetic", "kind_of_order_is_decided_in_this_method": false}, "repeats": [{"of": "an analysis of altermagnetism", "report": ["VASP calculated it again in r²SCAN, from its magnetic order and with no atom moved. The largest moment in an atom's sphere is 1.19 μB, where it was 1.18.", "Spin symmetry: it isn't an altermagnet, since a translation takes one spin's atoms to the other's, which makes the two spins' bands the same at every k-point. None of the orders that the ground state searched is one.", "VASP made no search of its own for magnetic orders."], "run_times": {"this_calculation": ["VASP, r²SCAN single point (10 atoms, 75 k-points, spin-polarised, light settings): 2.8 min on 4 vCPUs (AMD EPYC).", "VASP, r²SCAN single point (10 atoms, 384 k-points, spin-polarised): 5.2 min on 16 vCPUs (AMD EPYC).", "Together these used 95 vCPU-minutes."]}}], "notes_on_the_results": {"notes": ["In the calculated order, spins are parallel out to 2.73 Å, and opposed in 1/3 of the Co–Co pairs at 3.86 Å and in all at 4.73 Å. The real crystal's pattern can be another.", "It isn't an altermagnet, since a translation takes one spin's atoms to the other's, which makes the two spins' bands the same at every k-point. None of the orders that were searched is one.", "The remaining notes are on the crystal's structure and ground state.", "The magnetic order is undecided, since the lowest states are too close to rank with confidence.", "In its magnetic order, a distortion strains the crystal by up to 0.8%, which is averaged out in the structure that is given."]}}